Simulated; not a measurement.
{"formula": "Sc6BiSb5", "space_group": "C2/m", "property": "Mössbauer parameters", "of": {"nucleus": "121Sb"}, "method": {"name": "r²SCAN+rVV10", "program": "dft", "known_error": "In our tests its isomer shifts missed 16 measured ones by 0.5 mm/s on average, and its quadrupole couplings missed 83 measured ones of various elements, three of them Sb's, by 10% in the median."}, "notes": ["The parameters are for atoms at rest. Velocities are for the γ ray of 37.13 keV. The coupling is eQVzz, for the ground level's tabulated quadrupole moment Q of −543 mb (Stone, IAEA, INDC(NDS)-0833, 2021). A site's number counts its element's sites in the structure's order.", "The isomer shift is against InSb, from the density at the nucleus by a straight line that is fitted to the measured shifts of 16 sites. In our tests that line put InSb itself at +0.47 mm/s, and not at zero. How well it ranks similar crystals hasn't been tested.", "Spin–orbit coupling is left out, which can move the gradients at and beside Bi and Sb. In our tests it moved some heavy elements' by next to nothing, and Bi's in Bi₂Se₃ by over half."], "caution": "Some of these results are doubtful; see the notes after them.", "values": {"sites": {"Sb1": {"isomer_shift_mm_per_s": 1.32, "quadrupole_coupling_mm_per_s": 0.51, "Vzz_1e21_V_per_m2": -1.17, "asymmetry": 0.04, "Vzz_axis": "towards a neighbouring Sc"}, "Sb2": {"isomer_shift_mm_per_s": 1.32, "quadrupole_coupling_mm_per_s": null}, "Sb3": {"isomer_shift_mm_per_s": 1.32, "quadrupole_coupling_mm_per_s": -0.28}}, "mean_isomer_shift_mm_per_s": 1.32}, "structure": {"cell": {"a": 7.201, "b": 12.466, "c": 7.205, "beta": 109.45}, "sites": [["Sc", "4i", 0.254, 0, 0.7489], ["Sc", "8j", 0.2469, 0.3312, 0.7472], ["Bi", "2a", 0, 0, 0], ["Sb", "2d", 0, 0.5, 0.5], ["Sb", "4g", 0, 0.333, 0], ["Sb", "4h", 0, 0.1651, 0.5]], "relaxed_in": "r²SCAN+rVV10", "starting_structure": "a calculated one from the Alexandria database"}, "ground_state": {"method": "r²SCAN+rVV10", "program": "dft", "energy_above_hull_meV_per_atom": 2, "magnetic_order": "none"}, "notes_on_the_results": {"notes": ["At Sb1, a coarser mesh of k-points changes the quadrupole coupling by 0.07 mm/s.", "At Sb2 the calculation gives a quadrupole coupling eQVzz of −0.05 mm/s, from Vzz = +0.120 towards a neighbouring Sc and η = 0.35 (a coarser mesh of k-points changes it by 0.08 mm/s), with Vzz in 10²¹ V/m². The mesh changes the quadrupole coupling by more than its size, so it isn't given as a value.", "At Sb3, a coarser mesh of k-points changes the quadrupole coupling by 0.08 mm/s.", "So its gradient, in 10²¹ V/m², isn't given as a value: Vzz = +0.63 towards a neighbouring Sc and η = 0.21.", "By Löwdin's projections, Sb1's valence shell holds 1.61 s and 4.09 p electrons, of which the p orbital along the axis of Vzz holds 1.36 electrons, and the two across it 1.36 each on average; Sb2's valence shell holds 1.61 s and 4.09 p electrons, of which the p orbital along the axis of Vzz holds 1.36 electrons, and the two across it 1.36 each on average; Sb3's valence shell holds 1.61 s and 4.09 p electrons, of which the p orbital along the axis of Vzz holds 1.36 electrons, and the two across it 1.36 each on average. These counts move charge from anions to cations, so they compare only between sites with like neighbours, and to about 0.03 electron. In our tests an imbalance of under 0.2 electron followed the gradient poorly. In a few test crystals an s electron was worth about −19 mm/s of shift, and a p electron +1."]}, "run_times": {"this_property": ["r²SCAN+rVV10 single point with electric field gradients, 2 runs (12 atoms): 18 s (288 k-points) and 25 s (600 k-points) on 16 vCPUs (AMD EPYC).", "r²SCAN+rVV10 single point (12 atoms, 288 k-points): 27 s on 16 vCPUs (AMD EPYC).", "Together these used 19 vCPU-minutes."]}}